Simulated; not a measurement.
{"material": "amorphous Al₃O₃N", "defect": "interstitial H", "method": "These results are calculated by density functional theory, in the hybrid HSE06 unless a key names another functional. The film is modelled by 6 periodic cells, with no surface, which were chosen from 12 for a low energy and a wide gap. First the learned potential PET-MAD-S 1.6 quenched them from the melt at about 60 K/ps, with springs to keep hot anions from pairing. r²SCAN then aged each by keeping whichever of over 100 local disturbances lowered it, and r²SCAN+rVV10 relaxed it to zero stress. Plain r²SCAN then relaxed its atoms once more. Each site is a random hollow of a cell. The film only relaxes about the defect, and isn't melted or annealed with it, so an impurity that was there during growth may be bonded otherwise. The search can move the defect by a bond or more, and to another place at each charge. Our plane-wave PAW DFT code relaxed each charge at fixed volume and spin, first in r²SCAN (500 eV) from distorted starts and from the neighbouring charges' structures, and then in HSE06 (450 eV) from the best of those, at the k-point (¼, ¼, ¼), with Γ too for the band edges. Spin–orbit coupling and zero-point motion are left out. Charged cells have Kumagai and Oba's correction, and vertical levels that of Gake et al., both in our own code, with the film's dielectric constants from perturbation theory in r²SCAN, at Γ in one to three of its cells.", "known_error": "In our tests, mostly on vacancies, H and main-group guests in oxides and nitrides, a site's thermodynamic level in HSE06 moved by 0.05 eV in VASP at the same structures (root mean square), by 0.2 in a cell four times as large, and by 0.2 with 60% more starts, which moved a mean of six sites by 0.1. Most hardly moved, and a few by 1 eV or more. Those starts moved HSE06's vertical levels by 0.4 eV, and formation energies in both HSE06 and r²SCAN by 0.2, apart from two sites in Si₃N₄. Where we compared them, HSE06's gaps of such cells lay from about 1.5 eV under measured ones (SiO₂ and AlN) to about 1 over (Nb₂O₅), so whether a level near an edge is in a real film's gap isn't settled.", "check_against_measurements": "We found no measured level of an identified defect in an amorphous nitride. In HSE06, eleven vertical levels in amorphous oxides were 0.9 eV from measured absorption, photoemission and detrapping energies (root mean square), which misses our bar of 0.6, though an absorption also has the attraction that these leave out. The error in a change was 1.2 eV, against 2.1 for predicting none. HSE06's thermodynamic levels in two silicate glasses failed against redox potentials in melts: under 80% of pairs were in order, and changes were worse than predicting none. A melt compensates each charge and these cells don't, and the errors follow the defect's charge, by about 1 eV for each unit.", "definitions": "A level is the Fermi level at which two relaxed charges are equal in energy, whatever barrier lies between them. A vertical level keeps the atoms of its first charge, and has no attraction between electron and hole. Each method's edges are its own highest filled and lowest empty levels of the same cell with nothing added. They can be tail states, and they and the film's own traps can lie on the miscoordinated atoms that a fast quench leaves. U is the level at which a charge gains an electron less that at which it loses one. It is given only at sites where every carrier is on or beside the defect, so its mean needn't be the difference of the mean levels. A carrier counts as spread if under about half of it lies in a sphere of 15 atoms' volume. So small a cell can't hold a shallow, hydrogen-like state. A state with no unpaired electron is spin-restricted. Each method has its own state of each charge, which is the lowest that it found, except that one with a spread carrier has to be 0.7 eV lower to count, and one with a carrier trapped elsewhere 0.5 eV. Charges that weren't tried can be lower, as the film itself can trap further carriers. A bond is any contact within 0.45 Å of the covalent radii's sum that no third atom bridges at over 80°. Formation energies have the Fermi level at the method's own valence edge, and exchange atoms with H₂ molecules. They leave out what the glass itself gained, where undoing the defect shows a gain. An atom's spin or share is that in its Voronoi cell.", "charges_tried": ["+1", "0", "−1"], "site": "2 of 6", "place_angstrom": [2.76, 1.99, 9.16], "the_host_cells_atoms_by_number_of_bonds_in_r2scan": {"Al": {"4": 33, "5": 14, "6": 1}, "N": {"4": 16}, "O": {"2": 1, "3": 46, "4": 1}}, "structure_before_relaxing_made_from_the_r2scan_host": {"lattice_angstrom": [[10.83, -0.021, -0.147], [-0.018, 10.621, 0.015], [-0.146, 0.015, 10.441]], "positions_angstrom": {"Al1": [10.69, 5.09, 6.1], "Al2": [5.33, 10.4, 3.78], "Al3": [3.83, 0.73, 1.38], "Al4": [0.95, 2.64, 6.53], "Al5": [10.08, 8.61, 6.7], "Al6": [8.13, 3.46, 7.27], "Al7": [7.91, 5.09, 4.01], "Al8": [6.47, 2.72, 2.48], "Al9": [2.58, 6.71, 5.22], "Al10": [0.28, -0.1, 8.35], "Al11": [0.52, 5.83, 0.44], "Al12": [1.4, 1.16, 0.45], "Al13": [2.4, 9.8, 6.02], "Al14": [5.52, 9.74, 6.76], "Al15": [6.26, 5.84, 8.37], "Al16": [10.57, 10.01, 4.4], "Al17": [7.61, 9.39, 5.25], "Al18": [5.13, 4.28, 5.08], "Al19": [6.81, 8.02, 2.64], "Al20": [9.78, 3.62, 1.84], "Al21": [5.9, 6.08, 0.78], "Al22": [2.0, 3.89, 9.03], "Al23": [5.61, 6.8, 5.37], "Al24": [7.56, 3.8, 10.16], "Al25": [9.07, 10.27, 0.11], "Al26": [6.55, 1.73, 5.51], "Al27": [9.34, 2.59, 4.32], "Al28": [3.84, 0.28, 8.81], "Al29": [3.45, 6.28, -0.08], "Al30": [4.07, 6.45, 3.14], "Al31": [4.03, 7.61, 7.81], "Al32": [8.48, 0.0, 2.88], "Al33": [1.47, 7.63, 7.89], "Al34": [8.14, 0.36, 7.85], "Al35": [9.42, 7.2, 4.07], "Al36": [9.36, 6.21, 8.26], "Al37": [2.45, 9.14, 3.05], "Al38": [1.61, 2.55, 3.37], "Al39": [6.6, 0.96, -0.03], "Al40": [2.16, 9.0, 0.1], "Al41": [8.26, 7.08, 0.03], "Al42": [3.68, 1.49, 5.9], "Al43": [1.11, 5.94, 3.24], "Al44": [5.14, 3.01, 8.13], "Al45": [5.31, 8.86, -0.07], "Al46": [10.78, 8.47, 1.59], "Al47": [10.2, 2.21, 9.25], "Al48": [3.98, 3.88, 2.24], "N49": [4.31, 5.56, 1.53], "N50": [4.08, 5.74, 4.91], "N51": [10.48, 0.5, 9.99], "N52": [4.77, 9.23, 8.45], "N53": [2.74, 0.24, 10.27], "N54": [6.61, 7.81, 0.82], "N55": [2.71, 8.03, 6.5], "N56": [2.49, 7.31, 3.38], "N57": [9.31, 8.7, 5.09], "N58": [7.06, 0.17, 6.4], "N59": [6.74, 4.03, 8.42], "N60": [4.36, 10.44, 5.41], "N61": [8.26, 3.55, 3.0], "N62": [5.06, 2.73, 6.18], "N63": [-0.16, 6.99, 7.38], "N64": [7.04, 9.61, 3.5], "O65": [1.22, 4.16, 7.43], "O66": [0.57, 9.86, 6.54], "O67": [10.7, 7.27, 2.91], "O68": [7.95, 6.73, 3.15], "O69": [5.43, 3.91, 3.37], "O70": [5.04, 6.16, 9.61], "O71": [2.9, 0.61, 7.28], "O72": [1.05, 7.47, 0.61], "O73": [1.55, 9.93, 4.37], "O74": [9.31, 0.78, 4.34], "O75": [8.66, 2.04, 8.21], "O76": [3.65, 3.57, 8.73], "O77": [5.44, 7.45, 3.58], "O78": [5.31, 1.39, 8.89], "O79": [1.87, 5.15, 10.28], "O80": [1.11, 5.73, 5.05], "O81": [7.54, -0.07, 9.43], "O82": [1.16, 2.73, -0.46], "O83": [10.95, 5.01, 1.82], "O84": [4.59, 2.29, 1.76], "O85": [6.26, 1.41, 3.76], "O86": [10.7, 2.56, 2.94], "O87": [9.31, 8.52, 0.47], "O88": [3.93, 10.11, 2.73], "O89": [5.23, 6.51, 7.14], "O90": [6.66, 5.3, 5.25], "O91": [7.48, 5.35, 0.52], "O92": [7.72, 6.85, 8.64], "O93": [2.14, 1.5, 2.04], "O94": [9.98, 9.72, 2.68], "O95": [10.52, 3.32, 5.43], "O96": [9.37, 5.64, 4.89], "O97": [2.41, 4.09, 3.03], "O98": [6.35, 8.34, 5.93], "O99": [9.41, 3.28, 0.08], "O100": [9.66, 6.06, 9.97], "O101": [9.35, 4.68, 7.42], "O102": [9.41, 9.77, 7.85], "O103": [1.44, 9.54, 1.67], "O104": [2.12, 2.13, 5.17], "O105": [2.76, 6.8, 8.72], "O106": [6.78, 2.63, 0.64], "O107": [5.39, 10.5, 0.67], "O108": [8.13, 0.56, 1.3], "O109": [7.92, 2.83, 5.64], "O110": [3.71, 8.1, 0.36], "O111": [0.3, 1.59, 7.77], "O112": [1.25, 9.09, 8.89], "H113": [2.76, 1.99, 9.16]}}, "gap_in_hse06_ev": 4.77, "gap_in_r2scan_ev": 3.84, "levels": [{"charges": "+1/0", "above_valence_edge_in_hse06_ev": 5.11, "below_conduction_edge_in_hse06_ev": -0.34, "above_valence_edge_in_r2scan_ev": 4.25, "notes_on_hse06": ["Here it lies above the conduction edge, so charge 0 is at best metastable."]}, {"charges": "0/−1", "above_valence_edge_in_hse06_ev": 1.66, "below_conduction_edge_in_hse06_ev": 3.11, "above_valence_edge_in_r2scan_ev": 1.0}, {"charges": "+1/−1", "above_valence_edge_in_hse06_ev": 3.38, "below_conduction_edge_in_hse06_ev": 1.38, "above_valence_edge_in_r2scan_ev": 2.62}], "vertical_levels": [{"from_charge": "0", "to_charge": "+1", "above_valence_edge_in_hse06_ev": 0.33, "below_conduction_edge_in_hse06_ev": 4.44}, {"from_charge": "0", "to_charge": "−1", "above_valence_edge_in_hse06_ev": 4.48, "below_conduction_edge_in_hse06_ev": 0.28}, {"from_charge": "−1", "to_charge": "0", "above_valence_edge_in_hse06_ev": -0.02, "below_conduction_edge_in_hse06_ev": 4.79, "notes_on_hse06": ["Here it lies within the valence band."]}], "u_by_charge_in_hse06_ev": {"0": -3.45}, "states_in_hse06": [{"charge": "+1", "unpaired_electrons": 0, "carriers": "on or beside the defect", "lowest_of_the_charges_tried_at_fermi_levels": "below 3.38 eV", "formation_energy_in_hse06_ev": -2.75, "formation_energy_in_r2scan_ev": -1.98, "correction_included_in_hse06_ev": 0.23, "bonds_of_the_added_H": "O at 0.99 Å", "other_minima": [{"uncorrected_energy_over_this_in_hse06_ev": 0.22, "unpaired_electrons": 0}], "unpaired_electrons_tried_in_either_method": [0], "starts": {"HSE06": 2, "r²SCAN": 23}, "largest_force_ev_per_angstrom": 0.017, "relaxed_positions_of_atoms_that_moved_over_0.15_angstrom": {"Al8": [6.7, 2.79, 2.57], "Al48": [3.87, 3.96, 2.1], "O69": [5.26, 3.66, 3.22], "O76": [3.67, 3.47, 8.89], "O84": [4.14, 2.54, 1.03], "O90": [6.6, 5.24, 5.09], "H113": [4.01, 2.8, 10.51]}}, {"charge": "0", "unpaired_electrons": 1, "carriers": "on or beside the defect", "formation_energy_in_hse06_ev": 2.35, "formation_energy_in_r2scan_ev": 2.26, "bonds_of_the_added_H": "none", "atoms_with_most_spin": [{"atom": "H113", "spin": 0.47}, {"atom": "O76", "spin": 0.27, "from_the_added_atom_angstrom": 1.5, "bonds": "Al at 1.75, Al at 1.75 Å"}], "other_minima": [{"uncorrected_energy_over_this_in_hse06_ev": -0.49, "unpaired_electrons": 1, "carriers": "some trapped elsewhere in the film"}], "unpaired_electrons_tried_in_either_method": [1], "starts": {"HSE06": 2, "r²SCAN": 19}, "largest_force_ev_per_angstrom": 0.014, "relaxed_positions_of_atoms_that_moved_over_0.15_angstrom": {"H113": [2.93, 2.87, 7.42]}}, {"charge": "−1", "unpaired_electrons": 0, "lowest_of_the_charges_tried_at_fermi_levels": "above 3.38 eV", "formation_energy_in_hse06_ev": 4.01, "formation_energy_in_r2scan_ev": 3.26, "correction_included_in_hse06_ev": 0.17, "bonds_of_the_added_H": "Al at 1.71, Al at 1.75 Å", "unpaired_electrons_tried_in_either_method": [0], "starts": {"HSE06": 1, "r²SCAN": 12}, "largest_force_ev_per_angstrom": 0.017, "relaxed_positions_of_atoms_that_moved_over_0.15_angstrom": {"Al4": [1.11, 2.69, 6.57], "Al42": [3.54, 1.57, 6.05], "O65": [1.11, 4.3, 7.49], "O71": [2.85, 0.36, 7.31], "O76": [3.75, 3.86, 8.91], "O104": [2.07, 2.01, 5.03], "H113": [2.7, 2.63, 7.17]}}]}